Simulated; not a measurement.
{"formula": "K2CuPt2O6", "space_group": "C2/m", "property": "a calculation that gave no result", "of": {"calculation": "magnetocrystalline anisotropy", "settings": {"functional": "r2SCAN", "self-consistent": false}}, "method": {"name": "magnetocrystalline anisotropy, for the crystal as relaxed in r²SCAN+U (U = 3 eV on Cu)", "program": "dft"}, "notes": ["The remaining notes are on the crystal's structure and ground state.", "In our tests on ten oxides and oxychlorides of divalent Cu, the gap in r²SCAN with a U missed measured ones by 0.4 eV on average, and was from 1.0 too narrow to 0.4 too wide.", "r²SCAN+U can choose the wrong magnetic order, or give one to a crystal that really has none.", "Where Cu is beyond divalent, the gap and the moments can be false: r²SCAN with a U gave both to LaCuO₃, whose films are paramagnetic metals (Wang et al., arXiv:2504.07369, 2025)."], "caution": "The crystal's structure or ground state is in some doubt; see the notes after the results.", "structure": {"cell": {"a": 5.311, "b": 9.559, "c": 6.248, "beta": 105.86}, "sites": [["K", "4g", 0, 0.1596, 0], ["Cu", "2c", 0, 0, 0.5], ["Pt", "4h", 0, 0.3341, 0.5], ["O", "4i", 0.2776, 0, 0.3416], ["O", "8j", 0.2242, 0.177, 0.6695]], "relaxed_in": "r²SCAN+U (U = 3 eV on Cu)", "starting_structure": "a calculated one from the Alexandria database"}, "ground_state": {"method": "r²SCAN+U", "program": "dft", "energy_above_hull_meV_per_atom": 0, "magnetic_order": "ferromagnetic", "kind_of_order_is_decided_in_this_method": false}, "notes_on_the_results": {"notes": ["The anisotropy is not settled, since second variation couldn't be solved, and self-consistent runs alone aren't made for an order of so low a symmetry. The finest k-mesh has 100 points, with a smearing of 0.05 eV.", "The remaining notes are on the crystal's structure and ground state.", "The magnetic order is undecided, since the lowest states are too close to rank with confidence.", "The gap depends on the order: in r²SCAN+U and on the same k-points, another state, with opposed spins and no net moment, has a gap that is 0.12 eV wider."]}, "run_times": {"this_calculation": ["r²SCAN single point with force-theorem magnetic anisotropy, stopped by an error (11 atoms, 80 k-points, spin-polarised): 19 s on 16 vCPUs (Intel Xeon).", "r²SCAN single point, 2 runs (11 atoms, spin-polarised): 20 s (80 k-points) and 71 s (100 k-points) on 4 vCPUs.", "pymatgen, Ewald sums of magnetic dipoles: 1 s on 4 vCPUs (AMD EPYC).", "Together these used 11 vCPU-minutes."]}}